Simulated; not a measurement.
{"formula": "LiAgMgF4", "space_group": "Imma", "property": "relaxed structure and formation energy", "method": {"name": "r²SCAN", "program": "dft", "known_error": "On oxides and halides in our tests, it missed measured formation enthalpies by 0.07 eV per atom and volumes by 1% on average. Its competing phases and elements may have used any of our builds. Put on one zero, their energies agreed within 0.13 meV per atom in nine of ten, but about one magnetic run in fifty ended in another state."}, "notes": ["A learned potential took the relaxation's first steps, and DFT finished it. No distortion of lower symmetry was looked for, except any that an order of spins or orbitals brings, so the crystal may be unstable against one.", "The hull is built from a list of measured and predicted phases of these elements, in the same method. Most of those were relaxed by a learned potential and then loosely by DFT, which in a few left the potential's cell as it was.", "In our tests the cohesive energies of 22 transition metals missed by 0.4 eV per atom on average, and a compound carries its elements' errors in proportion.", "A label such as F1 counts that element's sites, in the structure's order.", "The formation energy is relative to bcc Li, fcc Ag, hcp Mg and F₂ molecules.", "Our list of phases has no other structure of this formula, so none was compared.", "r²SCAN puts Cu's and Ag's filled d levels too high, so such a compound's gap is typically 1 to 2 eV too narrow, and can close."], "structure": {"cell": {"a": 5.695, "b": 6.268, "c": 9.798}, "sites": [["Li", "4c", 0.25, 0.25, 0.25], ["Ag", "4e", 0, 0.25, 0.6699], ["Mg", "4a", 0, 0, 0], ["F", "8h", 0, 0.0452, 0.2004], ["F", "8i", 0.2229, 0.25, 0.0019]], "relaxed_in": "r²SCAN", "before_relaxation": {"source": "a calculated one from the Alexandria database", "space_group": "Imma", "cell": {"a": 5.921, "b": 6.367, "c": 9.847}, "sites": [["Li", "4c", 0.25, 0.25, 0.25], ["Ag", "4e", 0, 0.25, 0.663], ["Mg", "4a", 0, 0, 0], ["F", "8h", 0, 0.0442, 0.202], ["F", "8i", 0.2176, 0.25, 0.0019]]}}, "values": {"formation_energy_eV_per_atom": -2.807, "energy_above_hull_meV_per_atom": 82, "cohesive_energy_eV_per_atom": 4.19, "band_gap_eV": 2.78, "gap_is_direct": true, "least_direct_gap_eV": 2.78, "density_g_per_cm3": 4.08, "volume_Å3_per_atom": 12.49, "magnetic_order": "none", "dimensions_of_bonding": 3, "is_polar": false, "nearest_neighbours_Å": {"Li–F": 1.98, "Mg–F": 1.98, "Ag–F": 2.25}, "neighbours": {"Li": "6 F (4 at 1.98 and 2 at 2.44 Å)", "Ag": "4 F (2 at 2.25 and 2 at 2.31 Å) [AgF₄ tetrahedron, angles 86 to 114°]", "Mg": "6 F (2 at 1.98 and 4 at 2.02 Å) [MgF₆ octahedron, angles 78 to 102°]", "F1": "2 Li at 1.98 Å, 1 Mg at 1.98 Å and 1 Ag at 2.25 Å", "F2": "2 Mg at 2.02 Å (102° apart), 1 Ag at 2.31 Å and 1 Li at 2.44 Å"}, "shortest_distances_of_other_pairs_Å": {"Li–Li": 2.85, "Mg–Mg": 3.13, "Li–Mg": 3.24, "Ag–Ag": 3.25, "Li–Ag": 3.53, "Ag–Mg": 3.59}, "lowest_mixture_of_other_formulas": [{"formula": "AgMgF3", "space_group": "R-3c", "share_of_atoms": 0.714, "formation_energy_eV_per_atom": -2.775, "structure_is_from": "the Materials Project"}, {"formula": "LiF", "space_group": "Fm-3m", "share_of_atoms": 0.286, "formation_energy_eV_per_atom": -3.171, "structure_is_from": "the Materials Project"}], "energy_above_that_mixture_meV_per_atom": 82}, "notes_on_the_results": {"notes": ["Through its 6 F, Li shares edges with 2 Li and 4 Mg, and corners with 6 Ag. Through its 4 F, Ag shares corners with 6 Li and 6 Mg. Through its 6 F, Mg shares edges with 4 Li and 2 Mg, and corners with 6 Ag.", "No moments survive from a start with parallel spins.", "The band gap is direct, at Γ."]}, "run_times": {"relaxation_and_ground_state": ["The learned potential PET-MAD, first guess at the structure, which DFT may not use (14 atoms): 10 s on 4 vCPUs (AMD EPYC).", "r²SCAN single point, 2 runs (14 atoms): 9 s (72 k-points, spin-polarised) and 14 s (240 k-points) on 4 vCPUs (Intel Xeon).", "r²SCAN relaxation (14 atoms, 72 k-points, 6 steps): 11 s on 4 vCPUs (Intel Xeon).", "r²SCAN single point with band energies, 2 runs (14 atoms, 72 k-points): 6 s (bands at 10 k-points) and 11 s (bands at 76 k-points) on 4 vCPUs (Intel Xeon).", "Together these used 4.1 vCPU-minutes."]}}